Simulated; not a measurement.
{"formula": "Ba2W3O10", "space_group": "C2/m", "property": "effective masses", "method": {"name": "r²SCAN+U without spin–orbit coupling or phonons, as the bare bands' conductivity masses, averaged over each edge's carriers at 300 K", "program": "The DFT code and BoltzTraP2 26.3.1", "known_error": "We have no test on magnets, whose masses depend strongly on the functional and the U."}, "notes": ["A carrier's mass is the harmonic mean over directions.", "The distance to the next band is the least at one k-point, among the states within 0.1 eV of the edge.", "The masses are averaged over magnetic domains.", "Spin–orbit coupling on its heavy atoms can change the masses markedly.", "The moments are held in their order, which a real crystal may have lost at 300 K. Another order, even of nearly the same energy, can halve or double a heavy mass.", "Values are capped at 50 mₑ. A heavier mass is only rough, and the interpolation's noise can make it far too light.", "These masses can depend strongly on the U, and with the same U two codes differed by a quarter in one of our tests. Real carriers in such a crystal may hop as small polarons, which are left out.", "Coordinates of k are in the reciprocal axes of the conventional cell.", "The remaining notes are on the crystal's structure and ground state.", "The gap in r²SCAN+U may be too narrow, but a U on Mo or W can also open a gap in a crystal that is really a metal.", "The magnetic orders were compared without spin–orbit coupling, which is strong on W, and can change which is lowest.", "r²SCAN+U can choose the wrong magnetic order, or give one to a crystal that really has none.", "A U can give moments to a compound with one d electron that really has none, as it does the metal SrVO₃, and VO₂, whose ions really pair."], "caution": "Some of these results are doubtful; see the notes after them.", "values": {"electron_mass_mₑ": 2.2, "electron_masses_by_direction_mₑ": {"at 23° from the normal to the bc plane": 1.7, "along b": 2.4, "at 23° from c": 2.7}, "electron_density_of_states_mass_mₑ": 4.0, "effective_density_of_conduction_states_at_300_K_per_cm3": 2e+20, "conduction_bottom_at": "near k = (0.04, 0.41, 0)", "distance_to_the_next_conduction_band_of_its_spin_eV": 0.18, "hole_mass_mₑ": 2.3, "hole_masses_by_direction_mₑ": {"along b": 0.79, "at 6° from a": 23, "at 6° from the normal to the ab plane": "over 50"}, "hole_density_of_states_mass_mₑ": 6.1, "effective_density_of_valence_states_at_300_K_per_cm3": 3.8e+20, "valence_top_at": "zone-boundary point k = (0.5, 0.5, 0)", "distance_to_the_next_valence_band_of_its_spin_eV": 0.7}, "structure": {"cell": {"a": 18.548, "b": 6.134, "c": 7.816, "beta": 113.06}, "sites": [["Ba", "4i", 0.1084, 0, 0.7188], ["Ba", "4i", 0.2092, 0, 0.3151], ["W", "4g", 0, 0.247, 0], ["W", "4i", 0.3153, 0, 0.9794], ["W", "4i", 0.4187, 0, 0.5289], ["O", "4e", 0.25, 0.25, 0], ["O", "4h", 0, 0.2979, 0.5], ["O", "4i", 0.0227, 0, 0.1751], ["O", "4i", 0.2703, 0, 0.7314], ["O", "4i", 0.3684, 0, 0.2528], ["O", "4i", 0.473, 0, 0.7996], ["O", "8j", 0.1039, 0.2701, 0.0191], ["O", "8j", 0.143, 0.2722, 0.4763]], "relaxed_in": "r²SCAN+U (U = 3 eV on W)", "starting_structure": "a calculated one from the Alexandria database"}, "ground_state": {"method": "r²SCAN+U", "program": "dft", "energy_above_hull_meV_per_atom": 41, "magnetic_order": "antiferromagnetic"}, "notes_on_the_results": {"notes": ["Holes, whose edge lies at the zone-boundary point k = (0.5, 0.5, 0): 0.79 mₑ along b, 23.4 at 6° from a and 120 at 6° from the normal to the ab plane, with a harmonic mean of 2.29. Their density-of-states mass, with all bands and valleys, is 6.11 mₑ. At the edge's own wavevector, the next band of its spin lies 0.80 eV lower. Among the states within 0.1 eV of the edge, that vertical distance falls to about 0.70 eV.", "HSE06 puts the valence top near k = (0.01, 0.46, 0.01), so the holes' masses may differ from these.", "The remaining notes are on the crystal's structure and ground state.", "A U works against bonds between atoms of Mo or W, and favours moments in their place: in our tests with r²SCAN, it removed the pairs of MoO₂'s measured structure, and took the real La₂Mo₂O₇ from 9 to 67 meV per atom above the hull. Here such atoms have moments and lie near enough to bond, so those moments, the structure and any gap may be false, and the crystal may seem more stable than it is."]}, "run_times": {"this_property": ["r²SCAN+U single point with band energies, 6 runs (30 atoms, 96 k-points, spin-polarised): from 61 s (bands at 2 k-points) to 7.8 min (bands at 296 k-points) on 16 vCPUs, summing to 21 min.", "BoltzTraP2, band interpolation and Boltzmann transport (30 atoms, 8 bands, 615 irreducible k-points): 11 s on 4 vCPUs (Intel Xeon).", "Together these used 5.5 vCPU-hours."]}}